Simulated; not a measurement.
{"formula": "Ga2Te3", "space_group": "Cc", "property": "Seebeck coefficient against doping and temperature", "of": {"carriers": "holes"}, "method": {"name": "Boltzmann equation at a constant relaxation time, on r²SCAN's bands with spin–orbit coupling and without rVV10", "program": "The DFT code and BoltzTraP2 26.3.1", "known_error": "In our tests on 18 doped crystals with gaps under 1 eV in r²SCAN, it missed 76 measured coefficients by 24 μV/K in the median, and nine in ten by under 100."}, "notes": ["BoltzTraP2 interpolated the bands from 472 k-points that symmetry leaves distinct, and misses further points near the edges by about 3 meV.", "Each mass is that of one parabolic band with as many holes and the same conductivity or Seebeck coefficient. Those are of the holes alone, and count the undoped crystal's own among them.", "The values without an axis are for grains of all orientations side by side. In so low a symmetry the axes are the conductivity's principal ones, which are found anew at each doping and temperature.", "While one sign of carrier conducts, the coefficient depends on how the relaxation time changes with energy, and not on its length. The second set of values has scattering in proportion to the density of states, which in doped crystals missed measurements by more, nearly always falling short, and sometimes had the wrong sign.", "Doping only moves the Fermi level in the static crystal's bands, which is crude at 10²¹ per cm³. Phonon drag and polarons are left out, and whether the crystal can be so doped or so heated isn't calculated.", "The remaining notes are on the crystal's structure and ground state.", "Without spin–orbit coupling, a narrow gap in r²SCAN+rVV10 of a compound of Sb, Te, Hg or Tl can be too wide as well as too narrow.", "With spin–orbit coupling a gap in r²SCAN+rVV10 is usually too narrow, so it needn't be nearer the real one than the gap without."], "caution": "Some of these results are doubtful; see the notes after them.", "structure": {"cell": {"a": 7.231, "b": 12.634, "c": 7.21, "beta": 108.83}, "sites": [["Ga", "4a", 0, 0.0866, 0], ["Ga", "4a", 0.0283, 0.2497, 0.5032], ["Te", "4a", 0.1275, 0.4176, 0.3581], ["Te", "4a", 0.1384, 0.2637, 0.8915], ["Te", "4a", 0.1697, 0.0772, 0.3873]], "relaxed_in": "r²SCAN+rVV10", "starting_structure": "a calculated one from the Materials Project"}, "values": {"net_doping_per_cm3": [1e+18, 1e+19, 1e+20, 1e+21], "seebeck_coefficient_microvolt_per_K": {"300 K": [385, 203, 81, 33], "600 K": [509, 317, 156, 62], "900 K": [317, 390, 216, 87]}, "seebeck_coefficient_with_scattering_by_density_of_states_microvolt_per_K": {"300 K": [302, 126, 23, -7], "600 K": [414, 222, 67, -3], "900 K": [359, 288, 114, 7]}, "seebeck_coefficient_by_axis_microvolt_per_K": {"best conducting": {"300 K": [384, 201, 76, 32], "600 K": [502, 309, 146, 60], "900 K": [418, 381, 205, 83]}, "second": {"300 K": [384, 203, 89, 30], "600 K": [519, 327, 168, 59], "900 K": [369, 402, 226, 88]}, "third": {"300 K": [397, 217, 98, 43], "600 K": [539, 349, 189, 74], "900 K": [-72, 413, 252, 99]}}, "conductivity_over_relaxation_time_1e18_per_ohm_m_s": {"300 K": [0.082, 0.77, 5.6, 32], "600 K": [0.061, 0.59, 4.9, 30], "900 K": [0.072, 0.47, 4.2, 27]}, "conductivity_over_relaxation_time_by_axis_1e18_per_ohm_m_s": {"best conducting": {"300 K": [0.18, 1.6, 11, 54], "600 K": [0.13, 1.2, 9.8, 51], "900 K": [0.13, 0.92, 8.1, 47]}, "second": {"300 K": [0.052, 0.48, 3.6, 25], "600 K": [0.039, 0.39, 3.4, 23], "900 K": [0.047, 0.32, 3.0, 20]}, "third": {"300 K": [0.02, 0.19, 1.7, 16], "600 K": [0.018, 0.18, 1.7, 15], "900 K": [0.04, 0.17, 1.6, 14]}}, "undoped_seebeck_coefficient_microvolt_per_K": {"600 K": -89, "900 K": -111}, "undoped_seebeck_coefficient_with_scattering_by_density_of_states_microvolt_per_K": {"600 K": 220, "900 K": 126}, "undoped_seebeck_coefficient_by_axis_microvolt_per_K": {"best conducting": {"600 K": 91, "900 K": -1}, "second": {"600 K": -507, "900 K": -346}, "third": {"600 K": 31, "900 K": -34}}, "undoped_conductivity_over_relaxation_time_1e18_per_ohm_m_s": {"600 K": 0.0021, "900 K": 0.057}, "undoped_conductivity_over_relaxation_time_by_axis_1e18_per_ohm_m_s": {"best conducting": {"600 K": 0.0033, "900 K": 0.085}, "second": {"600 K": 0.0018, "900 K": 0.051}, "third": {"600 K": 0.0012, "900 K": 0.034}}, "undoped_carriers_of_each_sign_per_cm3": {"600 K": 1.6e+16, "900 K": 5.3e+17}, "fermi_level_below_the_valence_band_top_eV": {"300 K": [-0.05, 0.02, 0.13, 0.38], "600 K": [-0.17, -0.05, 0.1, 0.36], "900 K": [-0.31, -0.15, 0.05, 0.34]}, "conductivity_mass_in_electron_masses": {"300 K": [0.34, 0.37, 0.51, 0.88], "600 K": [0.46, 0.48, 0.57, 0.95], "900 K": [0.59, 0.6, 0.67, 1.0]}, "seebeck_mass_in_electron_masses": {"300 K": [0.43, 0.46, 0.61, 1.1], "600 K": [0.57, 0.58, 0.7, 1.1], "900 K": [0.71, 0.72, 0.79, 1.0]}, "highest_power_factor_over_relaxation_time_1e10_W_per_m_K2_s": {"300 K": 4.2, "600 K": 14, "900 K": 24}, "doping_at_that_power_factor_per_cm3": {"300 K": 5e+20, "600 K": 4e+20, "900 K": 4e+20}, "seebeck_coefficient_at_that_power_factor_microvolt_per_K": {"300 K": 46, "600 K": 92, "900 K": 131}, "with_a_coefficient_of_at_least_100_microvolt_per_K": {"highest_power_factor_over_relaxation_time_1e10_W_per_m_K2_s": {"300 K": 3.7, "600 K": 14}, "doping_at_that_power_factor_per_cm3": {"300 K": 4e+19, "600 K": 3e+20}, "seebeck_coefficient_at_that_power_factor_microvolt_per_K": {"300 K": 114, "600 K": 101}}, "gap_of_these_bands_eV": 0.8}, "ground_state": {"method": "r²SCAN+rVV10", "program": "dft", "energy_above_hull_meV_per_atom": 0, "magnetic_order": "none"}, "notes_on_the_results": {"notes": ["The undoped crystal's own electrons and holes change the coefficient by 10 μV/K or more up to 10¹⁸ per cm³ at 900 K, and the second set's often at heavier doping and lower temperature too. Those values hang on the gap, and on giving electrons and holes the same relaxation time. r²SCAN usually makes a gap too narrow. HSE06 gives these bands a gap of 1.15 eV.", "The bands have a gap of 0.80 eV, against a gap of 0.96 eV without spin–orbit coupling.", "Within 0.3 eV of their top, the valence bands have maxima at Γ (one valley) and at Γ (one valley, 0.23 eV lower).", "The undoped values hang on the gap, and the coefficient above all on the assumption that electrons and holes have the same relaxation time. At 600 and 900 K the two sets disagree even in its sign, so the bands alone don't settle it. At 600 K they hold only for a perfect crystal, since a real one's defects can outnumber so few carriers. At 300 K the gap is too wide for the sums to give them.", "The highest power factor is sought among the dopings of 10¹⁷ to 10²¹ per cm³ that give the coefficient the carriers' own sign, and leave the Fermi level within 0.5 eV of the gap. At 300 and 600 K its coefficient is under 100 μV/K in size, so the carriers' own conduction of heat would leave a poor thermoelectric."]}, "run_times": {"this_property": ["r²SCAN single point, 2 runs (10 atoms): 14 s (36 k-points) and 27 s (5×5×5 k-mesh) on 4 vCPUs (AMD EPYC).", "r²SCAN single point with band energies (10 atoms, 36 k-points, bands at 79 k-points): 18 s on 16 vCPUs (AMD EPYC).", "r²SCAN single point with band energies, 2 runs (10 atoms, 36 k-points): 24 s (bands at 30 k-points) and 26 s (bands at 46 k-points) on 4 vCPUs (AMD EPYC).", "r²SCAN+SOC single point with band energies, 5 runs (10 atoms, 36 k-points): from 36 s (bands at 50 k-points) to 1.8 min (bands at 160 k-points) on 16 vCPUs (AMD EPYC), summing to 6.4 min.", "BoltzTraP2, band interpolation and Boltzmann transport (10 atoms, 18 bands, 472 irreducible k-points): 19 s on 4 vCPUs (AMD EPYC).", "BoltzTraP2, band interpolation and search for valleys (10 atoms, 18 bands, 472 irreducible k-points): 14 s on 4 vCPUs (AMD EPYC).", "Together these used 1.9 vCPU-hours."]}}